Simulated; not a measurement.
{"formula": "C12H11BrN2O2", "space_group": "P-1", "property": "Bader charges", "method": {"name": "r²SCAN+rVV10, with Bader's analysis of the density", "program": "our DFT code", "known_error": "In our tests on over 100 crystals, our DFT code's and VASP's mean charges of an element differed by 0.01 e in the median, and by about 0.3 e at most, in perchlorates, where our DFT code's match a calculation with all the electrons."}, "notes": ["Sites are numbered by element in the order of the structure's list, and are given only where an element's atoms differ by 0.05 e or more.", "A Bader charge is not an oxidation state: in a salt it's usually smaller, and in an alloy it also counts how the atoms share the space.", "Our own script averages the atoms' charges, and gives any maximum of the density on a bond between two like atoms of a non-metal or metalloid to those atoms.", "The remaining notes are on the crystal's structure and ground state.", "In a crystal of molecules, the gap in r²SCAN+rVV10 was typically 35 to 45% narrower than by G₀W₀ in our tests."], "values": {"mean_charges_e": {"C": 0.33, "H": 0.11, "O": -1.19, "N": -1.35, "Br": -0.06}, "charges_of_unlike_sites_e": {"C1": 0.02, "C2": 0.0, "C3": 0.38, "C4": 0.14, "C5": 1.63, "C6": 0.56, "C7": -0.12, "C8": 0.92, "C9": -0.02, "C10": 0.01, "C11": 0.0, "C12": 0.43, "H1": 0.51, "H2": 0.07, "H3": 0.08, "H4": 0.02, "H5": 0.02, "H6": 0.16, "H7": 0.1, "H8": 0.06, "H9": 0.06, "H10": 0.07, "H11": 0.02, "O1": -1.15, "O2": -1.23}, "mean_basin_volumes_Å3": {"C": 9.3, "H": 6.1, "O": 15.9, "N": 17.6, "Br": 33.7}}, "structure": {"cell": {"a": 7.332, "b": 7.117, "c": 11.886, "alpha": 81.78, "beta": 88.15, "gamma": 68.72}, "sites": [["C", "2i", 0.0184, 0.2375, 0.0274], ["C", "2i", 0.0579, 0.1272, 0.1354], ["C", "2i", 0.0898, 0.9178, 0.803], ["C", "2i", 0.1035, 0.1764, 0.5106], ["C", "2i", 0.1008, 0.6937, 0.5132], ["C", "2i", 0.162, 0.0502, 0.6133], ["C", "2i", 0.1694, 0.6984, 0.0188], ["C", "2i", 0.2447, 0.1656, 0.4264], ["C", "2i", 0.2787, 0.851, 0.8495], ["C", "2i", 0.318, 0.7414, 0.958], ["C", "2i", 0.3325, 0.3463, 0.7642], ["C", "2i", 0.3329, 0.4572, 0.6465], ["H", "2i", 0.1045, 0.8786, 0.323], ["H", "2i", 0.1325, 0.2736, 0.9797], ["H", "2i", 0.2029, 0.0791, 0.1735], ["H", "2i", 0.2325, 0.2637, 0.7678], ["H", "2i", 0.2869, 0.4526, 0.8264], ["H", "2i", 0.3159, 0.9568, 0.6278], ["H", "2i", 0.3958, 0.8827, 0.8025], ["H", "2i", 0.3877, 0.3543, 0.5832], ["H", "2i", 0.4213, 0.553, 0.6419], ["H", "2i", 0.4639, 0.6905, 0.9949], ["H", "2i", 0.48, 0.238, 0.7871], ["O", "2i", 0.1308, 0.5863, 0.6171], ["O", "2i", 0.2323, 0.6857, 0.4456], ["N", "2i", 0.0394, 0.0342, 0.6954], ["N", "2i", 0.362, 0.1518, 0.3568], ["Br", "2i", 0.2232, 0.5483, 0.167]], "relaxed_in": "r²SCAN+rVV10", "starting_structure": "a measured one from the Crystallography Open Database"}, "ground_state": {"method": "r²SCAN+rVV10", "program": "our DFT code", "energy_above_hull_meV_per_atom": 272, "magnetic_order": "none"}, "notes_on_the_results": {"notes": ["The remaining notes are on the crystal's structure and ground state.", "Its volume ends 8% smaller than in the measured structure from which it began. The calculation leaves out thermal and zero-point expansion."]}, "run_times": {"this_property": ["Our DFT code, r²SCAN+rVV10 single point with Bader charges (56 atoms, 80 k-points): 39 s on 16 vCPUs (AMD EPYC)."]}}